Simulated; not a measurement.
{"formula": "Ni2RhPt8", "space_group": "P-1", "property": "relaxed structure and formation energy", "method": {"name": "r²SCAN", "program": "dft", "known_error": "On magnetic metals in our tests, it missed measured formation enthalpies by 0.08 eV per atom and volumes by 2% on average. Its competing phases and elements may have used any of our builds. Put on one zero, their energies agreed within 0.13 meV per atom in nine of ten, but about one magnetic run in fifty ended in another state."}, "notes": ["A learned potential took the relaxation's first steps, and DFT finished it. No distortion of lower symmetry was looked for, except any that an order of spins or orbitals brings, so the crystal may be unstable against one.", "The values with spin–orbit coupling rest on a further run, with no atom moved and the spins started along c. All the others leave it out.", "The hull is built from a list of measured and predicted phases of these elements, in the same method. Most of those were relaxed by a learned potential and then loosely by DFT, which in a few left the potential's cell as it was.", "In our tests the cohesive energies of 22 transition metals missed by 0.4 eV per atom on average, and a compound carries its elements' errors in proportion.", "The states at the Fermi level are averaged over about 0.1 eV.", "A label such as Pt1 counts that element's sites, in the structure's order.", "The formation energy is relative to ferromagnetic fcc Ni, fcc Rh and fcc Pt.", "Our list of phases has no other structure of this formula, so none was compared.", "The magnetic orders were compared without spin–orbit coupling, which is strong on Rh, and can change which is lowest.", "r²SCAN can give a metal moments that are too large, or that the real one lacks, and can choose the wrong order."], "structure": {"cell": {"a": 4.74, "b": 6.121, "c": 6.122, "alpha": 107.25, "beta": 104.58, "gamma": 97.84}, "sites": [["Ni", "2i", 0.0906, 0.8181, 0.3643], ["Rh", "1a", 0, 0, 0], ["Pt", "2i", 0.1792, 0.6311, 0.7223], ["Pt", "2i", 0.2696, 0.4516, 0.0905], ["Pt", "2i", 0.3503, 0.2573, 0.4519], ["Pt", "2i", 0.4563, 0.0899, 0.8146]], "relaxed_in": "r²SCAN", "before_relaxation": {"source": "a calculated one from the Alexandria database", "space_group": "P-1", "cell": {"a": 4.776, "b": 6.171, "c": 6.175, "alpha": 107.38, "beta": 105.03, "gamma": 97.56}, "sites": [["Ni", "2i", 0.0889, 0.8203, 0.364], ["Rh", "1a", 0, 0, 0], ["Pt", "2i", 0.1808, 0.6328, 0.7225], ["Pt", "2i", 0.2675, 0.453, 0.0914], ["Pt", "2i", 0.3573, 0.2598, 0.4532], ["Pt", "2i", 0.4504, 0.0901, 0.8137]]}}, "values": {"formation_energy_eV_per_atom": -0.054, "energy_above_hull_meV_per_atom": 27, "cohesive_energy_eV_per_atom": 5.53, "band_gap_eV": 0.0, "states_at_fermi_level_per_eV_per_atom": 1.1, "unenhanced_sommerfeld_coefficient_mJ_per_K2_per_mol_of_atoms": 2.6, "density_g_per_cm3": 18.5, "volume_Å3_per_atom": 14.53, "magnetic_order": "ferromagnetic", "kind_of_order_is_decided_in_this_method": true, "net_moment_μB_per_formula_unit": 5.46, "formation_energy_with_spin_orbit_eV_per_atom": -0.048, "band_gap_with_spin_orbit_eV": 0.0, "states_at_fermi_level_with_spin_orbit_per_eV_per_atom": 1.15, "dimensions_of_bonding": 3, "is_polar": false, "nearest_neighbours_Å": {"Ni–Pt": 2.63, "Pt–Pt": 2.68, "Rh–Pt": 2.7}, "neighbours": {"Ni": "10 Pt at 2.63 to 2.77 Å, 1 Ni at 2.74 Å and 1 Rh at 2.74 Å [cuboctahedron]", "Rh": "10 Pt at 2.70 to 2.77 Å and 2 Ni at 2.74 Å [cuboctahedron]", "Pt1": "9 Pt at 2.68 to 2.79 Å, 2 Ni at 2.70 and 2.73 Å and 1 Rh at 2.77 Å [cuboctahedron]", "Pt2": "1 Rh at 2.71 Å, 9 Pt at 2.71 to 2.81 Å and 2 Ni at 2.74 and 2.75 Å [cuboctahedron]", "Pt3": "3 Ni (1 at 2.63, 1 at 2.66 and 1 at 2.77 Å), 8 Pt at 2.68 to 2.93 Å and 1 Rh at 2.70 Å [cuboctahedron]", "Pt4": "7 Pt at 2.68 to 2.79 Å, 3 Ni (1 at 2.71, 1 at 2.73 and 1 at 2.75 Å) and 2 Rh at 2.74 and 2.75 Å [cuboctahedron]"}, "lowest_mixture_of_other_formulas": [{"formula": "Ni2Pt7", "space_group": "P-31m", "share_of_atoms": 0.818, "formation_energy_eV_per_atom": -0.093, "structure_is_from": "Alexandria"}, {"formula": "RhPt", "space_group": "I4_1/amd", "share_of_atoms": 0.182, "formation_energy_eV_per_atom": -0.029, "structure_is_from": "Alexandria"}], "energy_above_that_mixture_meV_per_atom": 27}, "run_times": {"relaxation_and_ground_state": ["The learned potential PET-OMat, first guess at the structure, which DFT may not use (11 atoms): 10 s on 4 vCPUs (AMD EPYC).", "r²SCAN single point (11 atoms, 80 k-points, spin-polarised): 54 s on 4 vCPUs (Intel Xeon).", "r²SCAN single point, 25 runs: from 8 s (11 atoms, 324 k-points, light settings) to 3.8 min (44 atoms, 96 k-points, spin-polarised, light settings) on 16 vCPUs, summing to 36 min.", "r²SCAN relaxation, 2 runs (spin-polarised): 99 s (22 atoms, 140 k-points, 5 steps) and 1.9 min (11 atoms, 240 k-points, 7 steps) on 16 vCPUs.", "r²SCAN single point with band energies, 2 runs (11 atoms, 640 k-points, bands at 362 k-points, spin-polarised): 2.1 to 4.3 min each on 16 vCPUs (Intel Xeon).", "r²SCAN single point with density of states (11 atoms, 120 k-points, 960-point k-mesh for the density of states, spin-polarised): 41 s on 16 vCPUs (Intel Xeon).", "r²SCAN+SOC single point with density of states (11 atoms, 120 k-points, 960-point k-mesh for the density of states): 4.1 min on 16 vCPUs (Intel Xeon).", "Together these used 14 vCPU-hours."]}}